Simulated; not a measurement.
{"formula": "Na2MoO4", "space_group": "Fd-3m", "property": "the electronic and static permittivities, Born charges and optical vibrations at Γ", "method": {"name": "the dielectric response, starting from the crystal as relaxed in B3LYP", "program": "our DFT code", "run_in": "B3LYP", "as_run": ["Our DFT code calculated the response to a field and the vibrations at Γ by perturbation theory in B3LYP, for the relaxed crystal. The force constants come from a coarser k-mesh than usual, and are corrected by the change that r²SCAN shows between the two."], "by_quantity": ["birefringence: B3LYP, of the electrons alone, at long wavelengths; in size", "refractive index: B3LYP, of the electrons alone, at long wavelengths"], "in_general": "Perturbation theory gives the electronic permittivity and, except in most magnets, the Born charges. Where it can't take the ground state's functional, another stands in. Harmonic vibrations give the ions' part. Against measurements, r²SCAN's electronic permittivity was typically 5% off (HSE06's 2%), at worst 31% high or 66% low, and the top frequency 3%. Across 120 crystals, r²SCAN's static permittivity was typically 4% off below 20, and 21% above. Our DFT code gives the electrons' response and force constants. A repeat uses VASP. Our own scripts take slopes where runs give only forces or Berry phases, impose symmetry and sum rules, find the modes, and apply Gonze and Lee's formulas."}, "notes": ["Our DFT code calculated the response to a field and the vibrations at Γ by perturbation theory in B3LYP, for the relaxed crystal. The force constants come from a coarser k-mesh than usual, and are corrected by the change that r²SCAN shows between the two."], "structure": {"origin_choice": 2, "cell": {"a": 9.171}, "sites": [["Na", "16c", 0, 0, 0], ["Mo", "8b", 0.375, 0.375, 0.375], ["O", "32e", 0.2634, 0.2634, 0.2634]], "relaxed_in": "B3LYP", "starting_structure": "a measured one from the Crystallography Open Database"}, "values": {"electronic_permittivity": 2.7, "static_permittivity": 6.6, "refractive_index": 1.642, "birefringence": 0, "lowest_optical_vibration_at_Γ_in_cm⁻¹": 115, "highest_vibration_at_Γ_without_the_longitudinal_shift_in_cm⁻¹": 913, "highest_vibration_at_Γ_with_the_longitudinal_shift_in_cm⁻¹": 915}, "notes_on_the_results": {"notes": ["Electronic permittivity ε∞, with the ions held: 2.70. Well below the gap and above the vibrations, the mean gives a refractive index of 1.642.", "Born charges in e, as means over directions: Na +1.26 (principal values +0.77, +1.50 and +1.50), Mo +3.46, O −1.49 (principal values −2.71, −0.89 and −0.89).", "Static permittivity, with the ions free and the cell held: 6.58. Of the 3.88 that the ions add to the mean, 1.54 comes from the vibration at 165 cm⁻¹ (kinetic energy 80% Na and 15% Mo), 1.37 from that at 209 cm⁻¹ (95% Na) and 0.55 from that at 829 cm⁻¹ (78% O and 22% Mo). The polar vibrations' mean frequency, weighted by what each adds and taken over inverse squares, is 204 cm⁻¹.", "Optical vibrations at Γ, without the longitudinal shift, in cm⁻¹: 115 (×3), 122 (×3), 165* (×3), 167 (×3), 188 (×2), 209* (×3), 224 (×3), 275, 308 (×2), 311* (×3), 378 (×2), 391 (×3), 809 (×3), 829* (×3), 907, 913. Those marked * are infrared-active. The lowest one's kinetic energy is 68% Mo and 32% O, and the highest one's 100% O. With the field that a long polar wave brings, the highest frequency in any direction is 915 cm⁻¹, and that vibration's kinetic energy is 79% O and 21% Mo."]}, "run_times": {"this_calculation": ["Our DFT code, B3LYP DFPT Γ-point phonons with their ground state (14 atoms, 3×3×3 k-mesh): 1.9 min on 16 vCPUs (AMD EPYC).", "Our DFT code, r²SCAN DFPT Γ-point phonons with their ground state (14 atoms, 3×3×3 k-mesh): 36 s on 4 vCPUs (AMD EPYC).", "Our DFT code, r²SCAN DFPT Γ-point phonons with their ground state (14 atoms, 4×4×4 k-mesh): 25 s on 16 vCPUs (AMD EPYC).", "Our DFT code, B3LYP single point (14 atoms, 16 k-points): 10 s on 16 vCPUs (AMD EPYC).", "Our DFT code, B3LYP DFPT permittivity and Born charges with their ground state (14 atoms, 16 k-points): 21 s on 16 vCPUs (AMD EPYC).", "Together these used 47 vCPU-minutes."]}}